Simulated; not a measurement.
{"film": "fluorosilicate glass (SiOF) with 7% F", "guest": "V", "charge": "+1", "method": "Plane-wave PAW DFT in our DFT code, at Γ, in fixed periodic cells with one added atom of the guest. Many starts were proposed by a learned potential, and r²SCAN found every structure here, with a cutoff of 330 eV, coarse grids and a held total spin. Energies are single points at those structures, with a free spin and the program's search for lower electronic states, in r²SCAN, r²SCAN+rVV10 and PBEsol at 570 eV, and in HSE06 and DD-PBE0 at 510 eV. (The cutoffs are smooth, and the program's warnings quote their upper ends, 10% higher.) Another method may prefer another site, spin or path than r²SCAN's. DD-PBE0 is PBE0 with 1/ε∞ of exact exchange, here 0.48. A full shell with a wide gap was tested for a magnetic state only in r²SCAN. There is no spin–orbit coupling, and no thermal or zero-point term. A cell's highest filled and lowest empty Kohn–Sham levels are given where they lie at the guest, shifted for its images, which can put them outside the gap.", "cells": "The film is modelled by 5 periodic cells, with no surface, which were chosen from 12 for a low energy and a wide gap. Each was built from chosen groups, with no dangling bond, by Wooten, Winer and Weaire's bond switching on our own rough springs, at a chosen 2.1 g/cm³, so its chemistry is assumed, and a deposited film has more defects. The learned potential PET-MAD-S 1.6 then relaxed each, with or without a brief anneal, and kept whichever of 50 or more local disturbances lowered it, and r²SCAN+rVV10 relaxed it to zero stress. This record uses 3 of them.", "check_against_measurements": "This film and charge haven't been checked. In the method's main check, which it missed, singly charged ions' barriers in SiO₂ and As₂Se₃ were about a quarter too low. Six looser comparisons were from 56% too low to 31% too high, and four disputed or doubtful measurements were missed by factors of 2 to 9.", "known_errors": "Cells' barriers scatter by a median 21% of their mean. A missed chain leaves a barrier too high, and a missed site too low. Searched twice as hard from another seed, 11 barriers under 2.8 eV moved by a mean of 7% (37% at worst). Higher ones are usually too high: 11 moved by a mean of 12% (39% at worst), mostly downwards. The RPA, at r²SCAN's structures, differed from 113 full shells' barriers by a mean of 4%, and VASP's r²SCAN from 14 barriers by 1%. In cells four times as large, 9 barriers at charge +1 moved by a mean of 1.4%, and 3 other saddles weren't found again. Real films have rarer and deeper traps, and other defects, than a few small cells do.", "film_alone": {"atoms_in_a_cell": {"Si": 36, "F": 8, "O": 68}, "density_g_per_cm3": 2.2, "r²SCAN_permittivity_at_Γ_as_a_median_of_three_cells": {"static": 3.58, "optical": 2.07}, "gap_at_Γ_eV": {"r²SCAN": 6.57, "r²SCAN+rVV10": 6.45, "PBEsol": 5.86, "HSE06": 7.68, "DD-PBE0": 10.86}}, "definitions": "A cell's barrier is the highest top on the lowest chain of hops found that takes the guest from its lowest site to a site at least 10 Å away, and counts from the lowest site. The search, in r²SCAN, pulled the guest from the low sites in many directions, ran elastic bands between some of them, converged the saddles that mattered, and relaxed to both sides of each. The other methods were run only at the first site and r²SCAN's one or two highest tops, so they can miss their own highest. It's that atom's own barrier, with no field and no other defect. The charge is the whole cell's, and the barrier has no correction for its images. The film's strain energy is that of its atoms as they stand, with the guest taken away, over the untouched film. Its lasting change compares the last site with the first, each emptied and relaxed. Two of the film's atoms count as bonded up to 0.33 Å over their covalent radii's sum, unless both are Si, Ge, B or P and they share two or more N, O or C neighbours. A bond is listed as broken or made only if their distance also changes by over 0.5 Å, and a metal's contacts with metals, Si or Ge aren't listed.", "this_charge's_mean_energy_over_the_stablest_at_mid-gap_eV": {"r²SCAN": 0.0, "HSE06": 0.28}, "mean_barrier_eV": {"r²SCAN": 0.71, "r²SCAN+rVV10": 0.74, "PBEsol": 0.75, "HSE06": 0.62, "DD-PBE0": 0.64}, "methods_spread_percent_of_r²SCAN's": 18, "methods_agree_on_the_cells'_order": true, "rates": {"about": "log₁₀ of the rate a second of such a move, from each method's mean barrier, with an assumed prefactor of 10¹³ a second, no field, and the film and the charge unchanged. An error of 0.2 eV is 1.5 powers of ten at 400 °C.", "100 °C": {"r²SCAN": 3.4, "r²SCAN+rVV10": 3.0, "PBEsol": 2.9, "HSE06": 4.6, "DD-PBE0": 4.4, "r²SCAN's_slowest_and_fastest_cells": [2.1, 4.5]}, "400 °C": {"r²SCAN": 7.7, "r²SCAN+rVV10": 7.5, "PBEsol": 7.4, "HSE06": 8.4, "DD-PBE0": 8.2, "r²SCAN's_slowest_and_fastest_cells": [7.0, 8.3]}}, "by_cell": {"cell 1": {"search": "237 pulls and 15 bands met 104 sites and 29 converged saddles, in 6,918 force calls, of which the last 4,099 gained little or nothing.", "barrier_eV": {"r²SCAN": 0.8, "r²SCAN+rVV10": 0.84, "PBEsol": 0.94, "HSE06": 0.7, "DD-PBE0": 0.64}, "r²SCAN": {"lowest_site": {"film's_bonds_changed": "none", "neighbours_Å": "O 2.20, O 2.20, O 2.26, O 2.31", "guest's_Bader_charge_e": 0.93, "cell's_moment_μB": 4.0, "guest's_Hirshfeld_moment_μB": 3.53, "highest_filled_level": {"over_the_film's_valence_edge_eV": 3.42, "share_on_the_guest": 0.84}, "film's_strain_energy_eV": 0.67, "atoms_within_3.6_Å_of_the_guest_xyz": "O 0.89 -1.32 1.51; O -1.54 -0.85 -1.32; O 1.58 1.08 1.20; O -0.71 1.53 -1.57; Si 1.76 -0.13 2.28; Si -1.55 0.40 -2.41; Si -0.40 3.04 -0.95; Si 2.34 2.20 0.24; O 1.13 3.05 -0.43; O 1.60 0.53 -2.88; O -1.44 3.17 0.25; Si -2.48 -2.20 -1.20; O 3.13 1.39 -0.90; Si 1.33 -2.94 1.50"}, "highest_top": {"distance_from_the_lowest_site_Å": 7.4, "film's_bonds_changed_since_then": "none", "neighbours_Å": "F 2.13, O 2.20, O 2.60", "guest's_Bader_charge_e": 0.96, "cell's_moment_μB": 4.0, "guest's_Hirshfeld_moment_μB": 3.65, "highest_filled_level": {"over_the_film's_valence_edge_eV": 3.07, "share_on_the_guest": 0.85}, "lowest_empty_level": {"over_the_film's_valence_edge_eV": 4.38, "share_on_the_guest": 0.89}, "film's_strain_energy_eV": 0.54, "atoms_within_3.6_Å_of_the_guest_xyz": "F 0.58 0.72 -1.92; O -1.65 0.72 1.26; O -1.74 -1.79 0.73; Si -2.70 -0.48 0.79; O 0.90 -0.81 3.05; Si 0.53 2.29 -2.38; O -3.30 -0.04 -0.61; O -0.89 2.75 -1.82; O 2.96 0.37 1.91; Si -2.14 2.26 1.71"}, "hops": [{"top_eV": 0.66, "neighbours_at_the_top_Å": "O 2.21, O 2.54", "next_site_eV": 0.2, "neighbours_there_Å": "F 2.23, O 2.29, O 2.32, O 2.38", "guest_moves_Å": 3.0, "film's_largest_move_Å": 1.0, "lesser_sites_passed": 1}, {"top_eV": 0.65, "neighbours_at_the_top_Å": "O 2.07, F 2.08", "next_site_eV": 0.3, "neighbours_there_Å": "F 2.25, O 2.26, F 2.34", "guest_moves_Å": 2.5, "film's_largest_move_Å": 0.8}, {"top_eV": 0.47, "neighbours_at_the_top_Å": "F 2.21, O 2.32, F 2.52", "next_site_eV": 0.01, "neighbours_there_Å": "O 2.21, O 2.27, O 2.28, F 2.31", "guest_moves_Å": 2.8, "film's_largest_move_Å": 0.7, "lesser_sites_passed": 1}, {"top_eV": 0.29, "top_is": "the highest point of a pull or a band, as no saddle converged", "neighbours_at_the_top_Å": "O 2.17, O 2.19, O 2.38", "next_site_eV": 0.19, "neighbours_there_Å": "O 2.23, O 2.24, O 2.33, F 2.35", "guest_moves_Å": 0.7, "film's_largest_move_Å": 1.0}, {"top_eV": 0.8, "neighbours_at_the_top_Å": "F 2.13, O 2.20, O 2.60", "next_site_eV": 0.09, "neighbours_there_Å": "F 2.18, F 2.22, O 2.25, O 2.47", "guest_moves_Å": 4.1, "film's_largest_move_Å": 0.9, "lesser_sites_passed": 1}, {"top_eV": 0.58, "neighbours_at_the_top_Å": "O 2.15, O 2.19, O 2.64", "next_site_eV": 0.12, "neighbours_there_Å": "O 2.14, O 2.22, O 2.23, O 2.43", "guest_moves_Å": 2.5, "film's_largest_move_Å": 0.8}], "film's_bonds_changed_at_the_end": "none", "lasting_change_in_the_film_eV": 0.0}}, "cell 2": {"search": "322 pulls and 19 bands met 87 sites and 22 converged saddles, in 6,178 force calls, of which the last 3,814 gained little or nothing.", "barrier_eV": {"r²SCAN": 0.63, "r²SCAN+rVV10": 0.63, "PBEsol": 0.59, "HSE06": 0.58, "DD-PBE0": 0.63}, "r²SCAN": {"lowest_site": {"film's_bonds_changed": "none", "neighbours_Å": "O 2.20, O 2.21, O 2.24", "guest's_Bader_charge_e": 0.96, "cell's_moment_μB": 4.0, "guest's_Hirshfeld_moment_μB": 3.6, "highest_filled_level": {"over_the_film's_valence_edge_eV": 3.59, "share_on_the_guest": 0.79}, "lowest_empty_level": {"over_the_film's_valence_edge_eV": 4.94, "share_on_the_guest": 0.75}, "film's_strain_energy_eV": 0.53, "atoms_within_3.6_Å_of_the_guest_xyz": "O -0.95 -1.80 0.82; O 1.97 0.21 0.98; O -2.15 -0.18 -0.60; F 0.21 -0.02 2.80; Si -2.50 -1.41 0.41; F 1.81 -1.93 -1.34; Si 1.76 0.24 2.63; O -1.55 1.20 -2.66; Si 3.37 0.44 0.13; Si -2.82 0.71 -1.82; O 3.00 1.03 -1.31; Si -0.48 -3.11 1.72"}, "highest_top": {"distance_from_the_lowest_site_Å": 3.1, "film's_bonds_changed_since_then": "none", "neighbours_Å": "O 2.27, O 2.33, O 2.67, O 2.75", "guest's_Bader_charge_e": 0.96, "cell's_moment_μB": 4.0, "guest's_Hirshfeld_moment_μB": 3.63, "highest_filled_level": {"over_the_film's_valence_edge_eV": 3.19, "share_on_the_guest": 0.84}, "lowest_empty_level": {"over_the_film's_valence_edge_eV": 4.8, "share_on_the_guest": 0.8}, "film's_strain_energy_eV": 0.61, "atoms_within_3.6_Å_of_the_guest_xyz": "O -0.40 0.04 -2.23; O -0.43 2.14 0.83; O 1.10 0.76 2.31; O 2.08 -1.72 -0.56; Si 1.10 2.16 1.46; O 2.13 2.17 0.22; Si 0.92 0.59 -3.07; O 1.41 1.90 -2.30; O -2.29 -1.61 -1.82; O 1.22 -2.63 1.72; Si -1.70 -0.68 -2.97; O 1.97 -0.60 -2.95"}, "hops": [{"top_eV": 0.63, "neighbours_at_the_top_Å": "O 2.27, O 2.33, O 2.67, O 2.75", "next_site_eV": 0.31, "neighbours_there_Å": "O 2.17, O 2.20, O 2.28", "guest_moves_Å": 3.4, "film's_largest_move_Å": 0.6, "lesser_sites_passed": 3}, {"top_eV": 0.48, "neighbours_at_the_top_Å": "O 2.24, O 2.25, O 2.28, O 2.60", "next_site_eV": 0.08, "neighbours_there_Å": "O 2.23, O 2.23, O 2.38, O 2.50", "guest_moves_Å": 1.6, "film's_largest_move_Å": 0.6, "lesser_sites_passed": 1}, {"top_eV": 0.36, "neighbours_at_the_top_Å": "O 2.20, O 2.24, O 2.35, O 2.68", "next_site_eV": 0.17, "neighbours_there_Å": "O 2.11, O 2.17, O 2.24, O 2.76", "guest_moves_Å": 1.5, "film's_largest_move_Å": 0.2, "lesser_sites_passed": 1}, {"top_eV": 0.45, "top_is": "a site with next to no barrier beside it", "neighbours_at_the_top_Å": "O 2.11, O 2.12", "next_site_eV": 0.22, "neighbours_there_Å": "O 2.17, O 2.21, O 2.28", "guest_moves_Å": 1.5, "film's_largest_move_Å": 0.4, "lesser_sites_passed": 1}, {"top_eV": 0.55, "neighbours_at_the_top_Å": "O 2.19, O 2.26", "next_site_eV": 0.17, "neighbours_there_Å": "O 2.14, O 2.22, O 2.27, O 2.53", "guest_moves_Å": 2.2, "film's_largest_move_Å": 0.3, "lesser_sites_passed": 2}, {"top_eV": 0.33, "neighbours_at_the_top_Å": "O 2.14, O 2.25, O 2.40, O 2.70, O 2.78", "next_site_eV": 0.25, "neighbours_there_Å": "O 2.17, O 2.29, O 2.35, O 2.37", "guest_moves_Å": 0.6, "film's_largest_move_Å": 0.7}], "film's_bonds_changed_at_the_end": "none", "lasting_change_in_the_film_eV": 0.0}}, "cell 3": {"search": "200 pulls and 14 bands met 115 sites and 22 converged saddles, in 5,740 force calls, of which the last 4,175 gained little or nothing.", "barrier_eV": {"r²SCAN": 0.71, "r²SCAN+rVV10": 0.74, "PBEsol": 0.73, "HSE06": 0.58, "DD-PBE0": 0.65}, "r²SCAN": {"lowest_site": {"film's_bonds_changed": "none", "neighbours_Å": "F 2.12, O 2.23, O 2.30, O 2.42, F 2.54", "guest's_Bader_charge_e": 0.97, "cell's_moment_μB": 4.0, "guest's_Hirshfeld_moment_μB": 3.56, "highest_filled_level": {"over_the_film's_valence_edge_eV": 3.91, "share_on_the_guest": 0.79}, "film's_strain_energy_eV": 0.68, "atoms_within_3.6_Å_of_the_guest_xyz": "F -1.14 0.77 1.62; O 0.70 -1.08 -1.82; O -1.52 -1.57 -0.73; O 1.50 1.84 0.49; F -1.08 1.34 -1.86; Si -0.57 -2.12 -1.96; O 2.65 0.65 -1.51; Si 2.31 -0.81 -2.10; Si 2.99 1.47 -0.15; Si -0.87 1.50 3.05; O -3.45 -0.45 0.61; Si -3.09 -1.77 -0.24; Si 1.07 3.08 1.48"}, "highest_top": {"distance_from_the_lowest_site_Å": 7.2, "film's_bonds_changed_since_then": "none", "neighbours_Å": "O 2.15, O 2.40, O 2.55", "guest's_Bader_charge_e": 0.94, "cell's_moment_μB": 4.0, "guest's_Hirshfeld_moment_μB": 3.68, "highest_filled_level": {"over_the_film's_valence_edge_eV": 3.02, "share_on_the_guest": 0.84}, "lowest_empty_level": {"over_the_film's_valence_edge_eV": 4.66, "share_on_the_guest": 0.64}, "film's_strain_energy_eV": 0.72, "atoms_within_3.6_Å_of_the_guest_xyz": "O 1.70 -0.21 1.30; O -0.38 0.78 2.24; O 1.96 -1.40 -0.85; Si 1.16 0.45 2.70; Si 2.50 -1.49 0.69; O -1.97 -0.58 -2.47; O 0.25 -2.79 -2.13; O 1.44 0.95 -3.10; O -0.98 3.11 1.43"}, "hops": [{"top_eV": 0.68, "neighbours_at_the_top_Å": "O 2.18, F 2.18, F 2.32", "next_site_eV": 0.51, "neighbours_there_Å": "O 2.21, F 2.24, O 2.28, F 2.32", "guest_moves_Å": 3.0, "film's_largest_move_Å": 1.2, "lesser_sites_passed": 3}, {"top_eV": 0.67, "neighbours_at_the_top_Å": "O 2.20, F 2.23, O 2.24, O 2.54", "next_site_eV": 0.32, "neighbours_there_Å": "O 2.21, F 2.26, O 2.67, O 2.75", "guest_moves_Å": 3.2, "film's_largest_move_Å": 1.1, "lesser_sites_passed": 4}, {"top_eV": 0.63, "neighbours_at_the_top_Å": "O 2.16, O 2.18", "next_site_eV": 0.48, "neighbours_there_Å": "O 2.27, F 2.34, O 2.43, O 2.57", "guest_moves_Å": 2.6, "film's_largest_move_Å": 0.8}, {"top_eV": 0.71, "neighbours_at_the_top_Å": "O 2.15, O 2.40, O 2.55", "next_site_eV": 0.32, "neighbours_there_Å": "O 2.27, O 2.34, O 2.36", "guest_moves_Å": 2.1, "film's_largest_move_Å": 0.8, "lesser_sites_passed": 1}, {"top_eV": 0.46, "neighbours_at_the_top_Å": "O 2.21, O 2.22", "next_site_eV": 0.13, "neighbours_there_Å": "O 2.18, O 2.25, O 2.31", "guest_moves_Å": 1.6, "film's_largest_move_Å": 0.4}, {"top_eV": 0.58, "neighbours_at_the_top_Å": "O 2.19, O 2.22, O 2.70, O 2.77", "next_site_eV": 0.15, "neighbours_there_Å": "O 2.30, O 2.31, O 2.31, O 2.36", "guest_moves_Å": 2.2, "film's_largest_move_Å": 0.5, "lesser_sites_passed": 1}], "film's_bonds_changed_at_the_end": "none", "lasting_change_in_the_film_eV": 0.0}}}, "run_times": ["further relaxations at one charge, in r²SCAN at the searches' cutoff, in our DFT code, 3 runs (113 atoms): 147 to 178 s each on one H100.", "a stretch of the search for hops, in r²SCAN at the searches' cutoff, in our DFT code, 3 runs (113 atoms): 1,910 to 2,350 s each on one H100.", "bands that could complete a lower chain, in r²SCAN at the searches' cutoff, in our DFT code (113 atoms): 97 s on one H100.", "single points in r²SCAN, with the search for lower states, in our DFT code, 9 runs (112 to 113 atoms): 138 to 805 s each on 8 vCPUs (AMD EPYC 9755).", "single points in r²SCAN, then r²SCAN+rVV10, then PBEsol, with the search for lower states, in our DFT code, 9 runs (113 atoms): 201 to 428 s each on 8 vCPUs (AMD EPYC 9755).", "single points in HSE06, then DD-PBE0, with the search for lower states, in our DFT code, 9 runs (113 atoms): 36 to 67 s each on one H100.", "relaxations of the film with the guest taken out, in r²SCAN at the searches' cutoff, in our DFT code, 3 runs (112 atoms): 174 to 223 s each on 4 vCPUs (AMD EPYC 9755)."]}